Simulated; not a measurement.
{"formula": "ZrCo4Ni", "space_group": "F-43m", "property": "relaxed structure and formation energy", "method": {"name": "r²SCAN", "program": "dft", "known_error": "On magnetic metals in our tests, it missed measured formation enthalpies by 0.08 eV per atom and volumes by 2% on average. Its competing phases and elements may have used any of our builds. Put on one zero, their energies agreed within 0.13 meV per atom in nine of ten, but about one magnetic run in fifty ended in another state."}, "notes": ["A learned potential took the relaxation's first steps, and DFT finished it. No distortion of lower symmetry was looked for, except any that an order of spins or orbitals brings, so the crystal may be unstable against one.", "The hull is built from a list of measured and predicted phases of these elements, in the same method. Most of those were relaxed by a learned potential and then loosely by DFT, which in a few left the potential's cell as it was.", "In our tests the cohesive energies of 22 transition metals missed by 0.4 eV per atom on average, and a compound carries its elements' errors in proportion.", "The states at the Fermi level are averaged over about 0.1 eV.", "The formation energy is relative to ω-Zr (lower in r²SCAN than its usual form), ferromagnetic fcc Co (lower in r²SCAN than its usual form) and ferromagnetic fcc Ni.", "Our list of phases has no other structure of this formula, so none was compared.", "r²SCAN puts the magnetic metals Cr, Fe and Co too low in energy beside many of their compounds, so one that has been made can seem unstable, most of all where that element is among its competing phases. In our tests, the formation energies of CoSb, Co₂P, Zr₂Co, HfCo₂, FeGe, FeSi and Cr₃Si lay about 0.1 to 0.2 eV per atom above measured ones, but those of Pt's alloys with Cr or Fe (CrPt₃, FePt, FePt₃ and Fe₃Pt) lay about as far below.", "r²SCAN can give a metal moments that are too large, or that the real one lacks, and can choose the wrong order."], "values": {"formation_energy_eV_per_atom": -0.11, "energy_above_hull_meV_per_atom": 93, "cohesive_energy_eV_per_atom": 4.99, "band_gap_eV": 0.0, "states_at_fermi_level_per_eV_per_atom": 1.15, "unenhanced_sommerfeld_coefficient_mJ_per_K2_per_mol_of_atoms": 2.71, "density_g_per_cm3": 8.51, "volume_Å3_per_atom": 12.55, "magnetic_order": "ferromagnetic", "kind_of_order_is_decided_in_this_method": true, "net_moment_μB_per_formula_unit": 6.53, "dimensions_of_bonding": 3, "is_polar": false, "nearest_neighbours_Å": {"Co–Co": 2.36, "Co–Ni": 2.78, "Zr–Co": 2.78}, "neighbours": {"Zr": "12 Co at 2.78 Å and 4 Ni at 2.90 Å", "Co": "6 Co (3 at 2.36 and 3 at 2.38 Å), 3 Ni at 2.78 Å and 3 Zr at 2.78 Å [icosahedron]", "Ni": "12 Co at 2.78 Å and 4 Zr at 2.90 Å"}, "lowest_mixture_of_other_formulas": [{"formula": "Zr6Co23", "space_group": "Fm-3m", "share_of_atoms": 0.537, "formation_energy_eV_per_atom": -0.195, "structure_is_from": "the Materials Project"}, {"formula": "Co", "share_of_atoms": 0.241}, {"formula": "ZrNi3", "space_group": "P6_3/mmc", "share_of_atoms": 0.222, "formation_energy_eV_per_atom": -0.441, "structure_is_from": "the Materials Project"}], "energy_above_that_mixture_meV_per_atom": 93}, "structure": {"cell": {"a": 6.703}, "sites": [["Zr", "4a", 0, 0, 0], ["Co", "16e", 0.6242, 0.6242, 0.6242], ["Ni", "4c", 0.25, 0.25, 0.25]], "relaxed_in": "r²SCAN", "before_relaxation": {"source": "a calculated one from the Alexandria database", "space_group": "F-43m", "cell": {"a": 6.737}, "sites": [["Zr", "4a", 0, 0, 0], ["Co", "16e", 0.6237, 0.6237, 0.6237], ["Ni", "4c", 0.25, 0.25, 0.25]]}}, "run_times": {"relaxation_and_ground_state": ["The learned potential PET-OMat, first guess at the structure, which DFT may not use (6 atoms): 11 s on 4 vCPUs (AMD EPYC).", "r²SCAN single point, 2 runs (6 atoms, spin-polarised): 10 s (5×5×5 k-mesh) and 18 s (432 k-points, light settings) on 4 vCPUs (AMD EPYC).", "r²SCAN relaxation (6 atoms, 8×8×8 k-mesh, spin-polarised, 4 steps): 20 s on 4 vCPUs (AMD EPYC).", "r²SCAN relaxation, 4 runs (12 atoms, 256 k-points, spin-polarised): from 14 s (6 steps) to 35 s (9 steps) on 16 vCPUs (AMD EPYC), summing to 1.7 min.", "r²SCAN single point, 12 runs: from 4 s (6 atoms, 432 k-points, light settings) to 31 s (12 atoms, 216 k-points, spin-polarised, light settings) on 4 vCPUs (AMD EPYC), summing to 3.5 min.", "r²SCAN single point, 4 runs (12 atoms, spin-polarised): from 12 s (578 k-points) to 20 s (216 k-points, light settings) on 16 vCPUs (AMD EPYC), summing to 65 s.", "r²SCAN single point with band energies (6 atoms, 11×11×11 k-mesh, bands at 108 k-points, spin-polarised): 30 s on 4 vCPUs (AMD EPYC).", "Together these used 64 vCPU-minutes."]}}